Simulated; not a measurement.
{"formula": "CsCN7", "space_group": "P2_12_12_1", "property": "elastic stiffness", "method": {"name": "r²SCAN, from the stresses under strains of about 1% with the atoms relaxed, at 0 K", "program": "dft", "known_error": "In our tests of r²SCAN on semiconductors and insulators without moments, the bulk modulus was typically 6% from the measured one (167 crystals), and the shear modulus 4%, mostly too high (57)."}, "notes": ["The constants are the independent ones, in Voigt's notation, with x along a and y in the plane of a and b.", "The first three moduli are a polycrystal's, as Hill's means of Reuss's and Voigt's bounds, and they give the sound speeds and the Debye temperature. The hydrostatic bulk modulus is a single crystal's, in the limit of zero pressure. The minimum conductivity is Cahill's estimate of what vibrations alone would carry in the same solid fully disordered, at high temperature, and isn't the crystal's.", "An elastically stable crystal can still have unstable vibrations.", "The remaining notes are on the crystal's structure and ground state.", "The gap in r²SCAN is typically 20 to 30% too narrow, by our tests."], "structure": {"cell": {"a": 4.32, "b": 7.229, "c": 18.715}, "sites": [["Cs", "4a", 0.0808, 0.1415, 0.1723], ["C", "4a", 0.1746, 0.8425, 0.887], ["N", "4a", 0.0409, 0.0413, 0.4761], ["N", "4a", 0.0439, 0.4273, 0.9874], ["N", "4a", 0.0462, 0.0018, 0.8663], ["N", "4a", 0.0767, 0.6974, 0.8495], ["N", "4a", 0.1087, 0.1801, 0.4416], ["N", "4a", 0.1259, 0.2712, 0.6968], ["N", "4a", 0.1442, 0.4505, 0.6868]], "relaxed_in": "r²SCAN", "starting_structure": "a measured one from the Crystallography Open Database"}, "values": {"bulk_modulus_GPa": 11.8, "shear_modulus_GPa": 5.9, "young_modulus_GPa": 15.3, "poisson_ratio": 0.28, "elastically_stable": true, "elastic_constants_GPa": {"C11": 17.6, "C12": 9.8, "C13": 8.1, "C22": 34.9, "C23": 6.7, "C33": 12.7, "C44": 4.4, "C55": 6.4, "C66": 8.0}, "density_g_per_cm3": 2.76, "hydrostatic_bulk_modulus_GPa": 10.8, "bulk_modulus_bounds_GPa": [10.8, 12.7], "shear_modulus_bounds_GPa": [5.4, 6.5], "universal_anisotropy_index": 1.1, "bulk_over_shear_modulus": 1.98, "young_moduli_along_x_y_z_GPa": [11.5, 28.9, 8.8], "linear_compressibilities_along_x_y_z_per_TPa": [24.3, 10.8, 57.5], "longitudinal_sound_speed_km_per_s": 2.67, "transverse_sound_speed_km_per_s": 1.47, "mean_sound_speed_km_per_s": 1.64, "debye_temperature_K": 192, "minimum_lattice_thermal_conductivity_W_per_m_K": 0.49}, "ground_state": {"method": "r²SCAN", "program": "dft", "energy_above_hull_meV_per_atom": 363, "magnetic_order": "none"}, "run_times": {"this_property": ["r²SCAN relaxation in a fixed cell for the elastic constants, 7 runs (36 atoms, 30 k-points): from 12 s (1 step) to 75 s (12 steps) on 16 vCPUs, summing to 6.1 min."]}}